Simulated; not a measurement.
{"formula": "SrCaNF", "space_group": "R3m", "property": "point defect", "of": {"defect": "Sr on Ca's site"}, "method": {"name": "DD-RSH-CAM supercell at one k-point, with the atoms held where r²SCAN left them after a search in PBEsol, and corrected for its size", "program": "VASP 6.6.1, with our DFT code for the band gap and the permittivities, and pydefect 0.10.1 for the correction"}, "notes": ["Charges from +2 to −2 were calculated, in a supercell of 48 atoms whose images lie 9.6 Å apart. There, at one mean-value k-point, away from Γ, VASP relaxed 16 defect structures with PBEsol, and then, with r²SCAN, the best at each charge that the defect held. A relaxation stops, often at its first step in the second functional, once it is predicted to gain under 4 meV more in the first or 8 meV in the second, and that gain is counted. One that runs out of steps may have up to 50 meV left. The size correction (after Kumagai and Oba) uses a static permittivity of 12 to 22 by axis.", "VASP then ran DD-RSH-CAM on four of the defect's structures and on the perfect cell, with the atoms held. Those are the states that were stable in r²SCAN or might become so, and the hybrid hasn't tested any other charge. The valence-band top is the perfect cell's highest level, moved by r²SCAN's step from its k-point to the true top, and the gap of 3.7 eV is DD-RSH-CAM's by our DFT code. DD-RSH-CAM's share of exact exchange falls from 100% at short range to 24% at long range, which is the inverse of the crystal's electronic permittivity, and is half way between at 0.4 Å.", "An electron that might trap itself beside it wasn't sought. This Sr has its usual valence at a charge of 0, so at −2 the last electrons may be trapped on the host's atoms beside it. Only the nearest neighbours are listed, so longer bonds may be left out.", "In our tests on seven alkali halides, DD-RSH-CAM's gap was within 0.45 eV of the measured one in five, and 0.8 and 1.3 eV too wide in the two fluorides. So this gap may be too wide, and levels may lie nearer one edge or both than is given.", "The remaining notes are on the crystal's structure and ground state.", "The gap in r²SCAN is typically 20 to 30% too narrow, by our tests."], "caution": "Some of these results are doubtful; see the notes after them.", "values": {"host_band_gap_eV": 3.71, "stable_charges": null, "transition_levels": [{"charges": "+1/0", "above_valence_band_eV": null, "below_conduction_band_eV": null}, {"charges": "0/-2", "above_valence_band_eV": 3.32, "below_conduction_band_eV": 0.39}]}, "structure": {"cell": {"a": 3.644, "c": 17.791}, "sites": [["Sr", "3a", 0, 0, 0], ["Ca", "3a", 0, 0, 0.4805], ["N", "3a", 0, 0, 0.7462], ["F", "3a", 0, 0, 0.2378]], "relaxed_in": "r²SCAN", "starting_structure": "a calculated one from the Open Quantum Materials Database"}, "ground_state": {"method": "r²SCAN", "program": "our DFT code", "energy_above_hull_meV_per_atom": 21, "magnetic_order": "none"}, "notes_on_the_results": {"notes": ["The study in r²SCAN has these doubts. A hole traps itself beside it by 0.53 eV, and in the perfect crystal by 0.49 eV, so the defect hardly binds it, and the energy and levels at a charge of +1 aren't counted. The hybrid ran only on its structures, so a level beside a charge of +1 isn't settled here either.", "As the Fermi level rises through the gap, the defect's charge seems to go from +1 to 0, then −2. (+1/0) isn't settled, and came out 1.11 eV above the valence-band top and 2.60 eV below the conduction-band bottom. (0/−2) lies 3.32 eV above the valence-band top and 0.39 eV below the conduction-band bottom. It takes more than one electron at once (negative U), and there the charge −1 lies 0.23 eV higher.", "Counting from the valence-band top, the study from r²SCAN's energies, in HSE06's gap of 2.9 eV, has (+1/0) at 0.53 eV. That puts (+1/0) 2.32 eV below HSE06's conduction-band bottom. That study's energy at a charge of +1 isn't plain r²SCAN's, whose self-interaction tends to spread a carrier. The trapped hole's energy is taken from its orbital, as calculated in the same structure without that carrier. Not all of that study's levels are settled.", "At a charge of 0, it has 3 N at 2.54 Å and 3 F at 2.66 Å, where Ca had 3 N at 2.42 Å and 3 F at 2.65 Å. At a charge of +1, with one unpaired electron and 80% of the atoms' spin on one N, it has 3 N at 2.52 to 2.57 Å and 3 F at 2.58 to 2.65 Å, where Ca had 3 N at 2.42 Å and 3 F at 2.65 Å. At a charge of −2, it has 3 N at 2.47 to 2.58 Å and 3 F at 2.61 to 2.69 Å, where Ca had 3 N at 2.42 Å and 3 F at 2.65 Å, and one F atom has moved 2.2 Å off its site.", "With self-interaction taken out, the study in r²SCAN traps a hole 0.53 eV from the valence-band top, at a charge of +1. Methods can differ by half an eV or more on such a carrier, even on one structure."], "on_the_method": {"known_error": "This sort of defect wasn't checked systematically, but donors' levels deeper than 0.1 eV were 0.4 eV from measured ones on average, and anion vacancies' 0.2 eV."}}, "run_times": {"this_property": ["Our DFT code, r²SCAN DFPT permittivity and Born charges with their ground state (4 atoms, 242 k-points, further k-points of its own for the field's response): 25 s on 4 vCPUs (Intel Xeon).", "Our DFT code, RPA@r²SCAN dielectric matrix at one q-point with its ground state (4 atoms, 16 k-points, 612 empty bands, 150 eV screening cutoff): 19 s on 4 vCPUs (Intel Xeon).", "Our DFT code, DD-RSH-CAM single point (4 atoms, 196 k-points): 19 s on 16 vCPUs (Intel Xeon).", "Our DFT code, DD-RSH-CAM's screened stand-in single point with band energies (4 atoms, 196 k-points, bands at 2 k-points): 31 s on 16 vCPUs (Intel Xeon).", "Our DFT code, r²SCAN single point (4 atoms, 196 k-points): 6 s on 4 vCPUs (Intel Xeon).", "Our DFT code, HSE06 single point with band energies (4 atoms, 196 k-points, bands at 2 k-points): 16 s on 16 vCPUs (AMD EPYC).", "Our DFT code, r²SCAN single point with band energies (4 atoms, 256 k-points, bands at 4 k-points): 6 s on 4 vCPUs (Intel Xeon).", "Our DFT code, r²SCAN DFPT Γ-point phonons, permittivity and Born charges with their ground state (4 atoms, 242 k-points, further k-points of its own for the field's response): 27 s on 4 vCPUs (Intel Xeon).", "pydefect, finite-size charge corrections, 23 runs: 1 to 4 s each on 4 vCPUs, summing to 39 s.", "Its runs, timed or not, include those on the perfect crystal, and the semilocal search for the defect's structures."]}}